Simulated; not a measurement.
{"subject": "A step of wet etching: the Si–Si bond of SiF₃–SiH₃, attacked in water by HF with H₃O⁺, with 3 further water molecules", "context": "The cluster is a free molecule that stands for one site of silicon, with no lattice to hold it. The etchant is met in acidified HF. Clusters and etchants are crossed systematically, so this needn't be a workable etch, and one step's rate isn't a film's etch rate.", "cluster_smiles": "F[Si:1](F)(F)[SiH3:2]", "etchant_smiles": "[FH:3].[OH3+]", "numbered_atoms": "1 is the centre, 2 leaves it, and 3 or an atom like it attacks. Protons on N, O, S and halogens are free to move, so the names are of the starting forms.", "total_charge": 1, "method": {"search": "A learned potential (OrbMol-v2), with a correction for the solvent that we fitted to DFT, searched at random for the complexes, intermediates and saddles, with protons passing directly or by way of the other molecules. It kept only paths on which the named etchant breaks the named bond, though a water may bind the centre too, and which leave the cluster's other bonds whole. So an attack by another of the molecules, on another bond or on a capping group may be faster. Most of that search ran on a quicker network that we taught to copy the potential, which then refined the lowest. All structures are closed shells, so no path by way of radicals, or of the solid's own electrons and holes, was searched.", "structures_and_vibrations": "B3LYP-D4 in PySCF, in a C-PCM continuum of water with SMD's radii (but at least 2 Å for metals), then converged the lowest candidates, followed each saddle downhill to both its ends by relaxations in short steps, and gave the vibrations, by differences of its forces. Its basis is def2-SVP on H to F, and def2-TZVP on heavier atoms without the main groups' f functions, with diffuse functions on N, chalcogens and halogens. Every structure, vibration and energy here is from DFT or beyond. ", "energies": "Final energies are single points by PySCF, in the def2-TZVPD basis with density fitting, in SMD's continuum of water at 25 °C, with SMD18's radii for Br and I and at least 2 Å for each metal. Elements past Kr have def2's scalar-relativistic core potentials, and there is no other relativity, no spin–orbit coupling and no counterpoise correction. The second continuum is C-PCM, with 1.2 times the van der Waals radii (1.32 Å for H, and at least 2.4 Å for metals) and no surface tensions. The values in a vacuum are on the same structures. There most ions with two or more negative charges don't bind their last electrons, which only the basis holds in. CCSD(T) is a composite estimate of its basis limit in a vacuum, with ωB97M-V's solvation energy added: Hartree–Fock in quadruple zeta, MP2's correlation extrapolated from triple and quadruple zeta (both by PySCF), and Psi4's DLPNO-CCSD(T) less its local MP2 in triple zeta, with its normal cut-offs, but for a tight one on pairs and looser ones on triples. The bases are jun-cc-pV(n+d)Z for H, B to F and Al to Cl, cc-pwCVnZ for the d block, and aug-cc-pwCVnZ less its highest diffuse shell for the heavier p block, with core potentials from Cu on. The d block's outer cores and the heavier p block's d shells are correlated, and other cores are frozen. On 14 small reactions of ours, the local approximation was 0.014 eV (0.6% of their mean size) from canonical CCSD(T) on average, and at most 0.04 eV (3%), and bound every complex a little too weakly.", "charges_and_bond_orders": "Charges, Wiberg's bond orders (both in intrinsic atomic orbitals) and frontier levels are ωB97M-V's in SMD. Atoms are numbered by their lines in that point's own structure, and angles are in degrees.", "free_energies": "A free energy adds to each method's energy the zero-point and thermal terms of a rigid rotor and harmonic oscillator, with Grimme's free-rotor entropy for soft modes, at 1 mol/L. Each state is the lowest arrangement that was found for it, with no symmetry number or entropy of conformers, so values are for one bond. Changes of conformer and of hydrogen bonds, the moves of protons away from an intermediate's centre or within the reactants' and products' complexes, and a metal's uptake of water are all taken to be fast.", "barriers_and_rates": "The barrier is the largest rise in free energy along the path, from the separate reactants, their complex, or any intermediate that is reached before that rise's top. B3LYP-D4, with estimated thermal terms, judges which minima off the path are so reached. But where such a minimum seemed deep enough to raise the barrier, and its way in lay within about 30 kJ/mol of that top, ωB97M-V at 25 °C settles it for all methods. Every method's barrier is along the path that is lowest by ωB97M-V, which needn't be its own lowest. Rates are Eyring's, with no tunnelling or recrossing. The continuum is that of pure water at 25 °C at every temperature, which is a rough stand-in for a hot or concentrated bath, and its own entropy is counted in the energy. Bringing molecules together costs a gas's entropy here, so a barrier from the separate reactants probably grows too fast with temperature, by roughly 15 kJ/mol in 100 K, and these rates give no reliable activation energy."}, "known_errors": "These calculations missed their check against measurements, in every method. On 31 measured rates of molecules in water, ωB97M-V's barriers are 13 kJ/mol (17%) off on average, which is over a hundredfold in rate. It orders 49 of 53 clearly different pairs of molecules' rates rightly, but its differences are about as far off as the measured ones are large. Against 19 etch rates of Si, Ge and their compounds, each taken as one site's barrier, it's 27 kJ/mol (30%) off, and orders only 16 of 21 clear pairs rightly, so it doesn't predict selectivities. Its 22 activation energies are 30 kJ/mol (51%) too low on average. No molecule tested an oxidation, fluoride's attack on Si, or any bond of Si or Ge but Si–O, and nothing tested HfO₂, ZrO₂, a low-k film or any III–V compound but AlN. For Si–Si and Si–H bonds, ωB97M-V's barriers are 4 kJ/mol (5%) off on average against five etch rates of silicon, in baths with no oxidant. In our own tests, three new searches in place of the one, with an earlier and less thorough way of following them up, moved 102 barriers by 4 kJ/mol (6%) on average, 13 of them by over 10, and by at most 26. Converging and vibrating the structures again in a triple-zeta basis on every atom moved 21 smaller cases' barriers by 1.2 kJ/mol (1.4%) on average, and by at most 4. The forces leave out the grid's response. Adding it, on a finer grid, moved 34 structures' free energies by 0.3 kJ/mol on average (0.4% of a typical barrier), and by at most 3.", "separate_reactants": {"about": "The zero of every level is the cluster alone at 1 mol/L, and the etchant together with its waters at 1 mol/L, each in the continuum. That leaves out the coming together of HF and H₃O⁺ from a dilute bath, whose free energy is +21 kJ/mol by ωB97M-V at 1 mol/L, from three waters round each.", "cluster": {"centre": "Si2", "centre's_charge": 1.7, "centre's_neighbours": [{"atoms": "Si2–Si5", "group": "SiH₃, which leaves", "length_ang": 2.333, "bond_order": 0.93, "charge": 0.36}, {"atoms": "Si2–F1", "group": "F", "length_ang": 1.603, "bond_order": 0.65, "charge": -0.58, "hydrogen_bonds_accepted": 0, "angle_from_the_leaving_atom": 114}, {"atoms": "Si2–F3", "group": "F", "length_ang": 1.603, "bond_order": 0.65, "charge": -0.58, "hydrogen_bonds_accepted": 0, "angle_from_the_leaving_atom": 114}, {"atoms": "Si2–F4", "group": "F", "length_ang": 1.603, "bond_order": 0.65, "charge": -0.58, "hydrogen_bonds_accepted": 0, "angle_from_the_leaving_atom": 114}], "highest_filled_eV": -11.341, "lowest_empty_eV": 0.839}, "etchant_with_its_waters": {"molecules": "HF + H₃O⁺ + 3 H₂O", "highest_filled_eV": -12.274, "imaginary_modes_counted_as_real_per_cm": ["30i"]}}, "mechanism": "associative: the centre takes a new group, and the bond breaks afterwards", "lowest_path_found": [{"point": "the reactants' complex", "molecules": "Si₂H₃F₃ + HF + H₃O⁺ + 3 H₂O", "free_energy_at_25_C_kJ_per_mol": {"ωB97M-V": 28.5, "PBE0-D3(BJ)": 32.7, "r²SCAN-D4": 27.0, "LC-ωPBE-D3(BJ)": 32.0, "CCSD(T)": 33.1, "ωB97M-V in C-PCM": 37.5}, "energy_without_thermal_terms_by_ωB97M-V_kJ_per_mol": -27.5, "centre": "Si2", "centre's_charge": 1.67, "centre's_neighbours": [{"atoms": "Si2–Si5", "group": "SiH₃, which leaves", "length_ang": 2.333, "bond_order": 0.93, "charge": 0.36}, {"atoms": "Si2–F1", "group": "F", "length_ang": 1.603, "bond_order": 0.64, "charge": -0.57, "hydrogen_bonds_accepted": 0, "angle_from_the_leaving_atom": 116}, {"atoms": "Si2–F3", "group": "F", "length_ang": 1.603, "bond_order": 0.65, "charge": -0.57, "hydrogen_bonds_accepted": 0, "angle_from_the_leaving_atom": 116}, {"atoms": "Si2–F4", "group": "F", "length_ang": 1.611, "bond_order": 0.63, "charge": -0.58, "hydrogen_bonds_accepted": 0, "angle_from_the_leaving_atom": 111}]}, {"point": "saddle 1", "what": "Between the two ends of its descents, Si2–F6 forms and H19 moves from O8 to O9.", "unstable_mode_per_cm": "129i", "that_mode_mostly_changes": ["Si2–F6"], "free_energy_at_25_C_kJ_per_mol": {"ωB97M-V": 36.7, "PBE0-D3(BJ)": 41.5, "r²SCAN-D4": 36.5, "LC-ωPBE-D3(BJ)": 40.0, "CCSD(T)": 45.3, "ωB97M-V in C-PCM": 51.3}, "energy_without_thermal_terms_by_ωB97M-V_kJ_per_mol": -27.1, "centre": "Si2", "centre's_charge": 1.66, "centre's_neighbours": [{"atoms": "Si2–Si5", "group": "SiH₃, which leaves", "length_ang": 2.331, "bond_order": 0.93, "charge": 0.34}, {"atoms": "Si2–F1", "group": "F", "length_ang": 1.611, "bond_order": 0.63, "charge": -0.58, "hydrogen_bonds_accepted": 0, "angle_from_the_leaving_atom": 121}, {"atoms": "Si2–F3", "group": "F", "length_ang": 1.612, "bond_order": 0.63, "charge": -0.58, "hydrogen_bonds_accepted": 0, "angle_from_the_leaving_atom": 120}, {"atoms": "Si2–F4", "group": "F", "length_ang": 1.637, "bond_order": 0.59, "charge": -0.61, "hydrogen_bonds_accepted": 0, "angle_from_the_leaving_atom": 104}, {"atoms": "Si2–F6", "group": "F", "length_ang": 2.264, "bond_order": 0.18, "charge": -0.58, "hydrogen_bonds_accepted": 2, "angle_from_the_leaving_atom": 78}], "other_changing_bonds": [{"atoms": "O8–H19", "length_ang": 1.075, "bond_order": 0.57}, {"atoms": "O9–H19", "length_ang": 1.403, "bond_order": 0.26}], "other_imaginary_modes_counted_as_real_per_cm": ["19i"]}, {"point": "intermediate 1", "what": "an adduct", "molecules": "Si₂H₃F₄⁻ + 2 H₃O⁺ + 2 H₂O", "free_energy_at_25_C_kJ_per_mol": {"ωB97M-V": 34.8, "PBE0-D3(BJ)": 42.6, "r²SCAN-D4": 39.6, "LC-ωPBE-D3(BJ)": 42.0, "CCSD(T)": 43.1, "ωB97M-V in C-PCM": 66.6}, "energy_without_thermal_terms_by_ωB97M-V_kJ_per_mol": -42.9, "centre": "Si2", "centre's_charge": 1.68, "centre's_neighbours": [{"atoms": "Si2–Si5", "group": "SiH₃, which leaves", "length_ang": 2.343, "bond_order": 0.9, "charge": 0.29}, {"atoms": "Si2–F1", "group": "F", "length_ang": 1.775, "bond_order": 0.43, "charge": -0.6, "hydrogen_bonds_accepted": 1, "angle_from_the_leaving_atom": 88}, {"atoms": "Si2–F3", "group": "F", "length_ang": 1.689, "bond_order": 0.52, "charge": -0.64, "hydrogen_bonds_accepted": 0, "angle_from_the_leaving_atom": 95}, {"atoms": "Si2–F4", "group": "F", "length_ang": 1.634, "bond_order": 0.61, "charge": -0.6, "hydrogen_bonds_accepted": 0, "angle_from_the_leaving_atom": 124}, {"atoms": "Si2–F6", "group": "F", "length_ang": 1.663, "bond_order": 0.56, "charge": -0.57, "hydrogen_bonds_accepted": 1, "angle_from_the_leaving_atom": 124}]}, {"point": "saddle 2", "what": "Between the two ends of its descents, Si2–Si5 breaks and H22 moves from O10 to Si5.", "unstable_mode_per_cm": "218i", "that_mode_mostly_changes": ["Si5–H22", "Si2–Si5", "O10–H22"], "free_energy_at_25_C_kJ_per_mol": {"ωB97M-V": 135.5, "PBE0-D3(BJ)": 142.3, "r²SCAN-D4": 130.1, "LC-ωPBE-D3(BJ)": 157.6, "CCSD(T)": 143.9, "ωB97M-V in C-PCM": 163.9}, "energy_without_thermal_terms_by_ωB97M-V_kJ_per_mol": 69.2, "centre": "Si2", "centre's_charge": 2.11, "centre's_neighbours": [{"atoms": "Si2–Si5", "group": "SiH₃, which leaves", "length_ang": 3.206, "bond_order": 0.2, "charge": -0.15}, {"atoms": "Si2–F1", "group": "F", "length_ang": 1.583, "bond_order": 0.66, "charge": -0.55, "hydrogen_bonds_accepted": 0, "angle_from_the_leaving_atom": 69}, {"atoms": "Si2–F3", "group": "F", "length_ang": 1.583, "bond_order": 0.66, "charge": -0.56, "hydrogen_bonds_accepted": 0, "angle_from_the_leaving_atom": 82}, {"atoms": "Si2–F4", "group": "F", "length_ang": 1.582, "bond_order": 0.66, "charge": -0.56, "hydrogen_bonds_accepted": 0, "angle_from_the_leaving_atom": 83}, {"atoms": "Si2–F6", "group": "F", "length_ang": 1.599, "bond_order": 0.64, "charge": -0.58, "hydrogen_bonds_accepted": 0, "angle_from_the_leaving_atom": 172}], "other_changing_bonds": [{"atoms": "Si5–H22", "length_ang": 2.112, "bond_order": 0.27}, {"atoms": "O10–H22", "length_ang": 1.07, "bond_order": 0.59}]}, {"point": "the products' complex", "molecules": "SiH₂OF₄ + SiH₄ + H₃O⁺ + 2 H₂O", "free_energy_at_25_C_kJ_per_mol": {"ωB97M-V": -86.3, "PBE0-D3(BJ)": -59.0, "r²SCAN-D4": -75.9, "LC-ωPBE-D3(BJ)": -69.5, "CCSD(T)": -85.1, "ωB97M-V in C-PCM": -68.4}, "energy_without_thermal_terms_by_ωB97M-V_kJ_per_mol": -145.5, "centre": "Si2", "centre's_charge": 2.1, "centre's_neighbours": [{"atoms": "Si2–Si5", "group": "SiH₄, which leaves", "length_ang": 4.333, "bond_order": 0, "charge": 0.58}, {"atoms": "Si2–F1", "group": "F", "length_ang": 1.652, "bond_order": 0.58, "charge": -0.62, "hydrogen_bonds_accepted": 0}, {"atoms": "Si2–F3", "group": "F", "length_ang": 1.618, "bond_order": 0.61, "charge": -0.59, "hydrogen_bonds_accepted": 0}, {"atoms": "Si2–F4", "group": "F", "length_ang": 1.616, "bond_order": 0.62, "charge": -0.59, "hydrogen_bonds_accepted": 0}, {"atoms": "Si2–F6", "group": "F", "length_ang": 1.617, "bond_order": 0.61, "charge": -0.59, "hydrogen_bonds_accepted": 0}, {"atoms": "Si2–O10", "group": "OH₂", "length_ang": 1.839, "bond_order": 0.44, "charge": -0.7, "hydrogen_bonds_accepted": 0}]}], "barrier": {"at_25_C_kJ_per_mol": {"ωB97M-V": 135.5, "PBE0-D3(BJ)": 142.3, "r²SCAN-D4": 130.1, "LC-ωPBE-D3(BJ)": 157.6, "CCSD(T)": 143.9, "ωB97M-V in C-PCM": 163.9}, "range_over_the_methods_kJ_per_mol": 33.8, "that_range_as_percent_of_ωB97M-V's_barrier": 25, "by_ωB97M-V_it_runs": "from the separate reactants to saddle 2", "its_parts_by_ωB97M-V_kJ_per_mol": {"energy_in_a_vacuum": 204.5, "the_continuum": -135.3, "zero_point_energy": 12.4, "thermal_enthalpy": 0.0, "minus_T_times_entropy": 54.0}, "the_same_rise_by_the_structures'_B3LYP-D4_kJ_per_mol": 160.9}, "rates": [{"celsius": 25, "barrier_by_ωB97M-V_kJ_per_mol": 135.5, "log10_of_the_rate_per_second_with_1_mol_per_L_of_etchant_with_its_parts_together": {"ωB97M-V": -11.0, "PBE0-D3(BJ)": -12.1, "r²SCAN-D4": -10.0, "LC-ωPBE-D3(BJ)": -14.8, "CCSD(T)": -12.4, "ωB97M-V in C-PCM": -15.9}}, {"celsius": 80, "barrier_by_ωB97M-V_kJ_per_mol": 145.7, "log10_of_the_rate_per_second_with_1_mol_per_L_of_etchant_with_its_parts_together": {"ωB97M-V": -8.7, "PBE0-D3(BJ)": -9.7, "r²SCAN-D4": -7.9, "LC-ωPBE-D3(BJ)": -11.9, "CCSD(T)": -9.9, "ωB97M-V in C-PCM": -12.9}}], "net_reaction": {"about": "That bond's reaction with the neutral reagent, between separate molecules in the continuum with no explicit water, each at 1 mol/L but for water, which is pure. Against eight measured equilibria, ωB97M-V's net reactions are 28 kJ/mol (109%) too favourable for the four in which HF replaces a borate's OH, and 6 (47%) off on average for the rest. Against the NBS tables (Wagman et al., J. Phys. Chem. Ref. Data 11, Suppl. 2, 1982), ωB97M-V in SMD hydrates a lone HF 14 kJ/mol (43%) too weakly, and a water 4 kJ/mol (16%) too strongly, which by itself makes the side with HF too high.", "smiles": "F + F[Si](F)(F)[SiH3] >> F[Si](F)(F)F + [SiH4]", "free_energy_at_25_C_kJ_per_mol": {"ωB97M-V": -131.4, "PBE0-D3(BJ)": -113.3, "r²SCAN-D4": -132.9, "LC-ωPBE-D3(BJ)": -116.1, "CCSD(T)": -133.4, "ωB97M-V in C-PCM": -133.7}, "energy_without_thermal_terms_by_ωB97M-V_kJ_per_mol": -126.6}, "other_saddles_or_held_points": {"about": "These are the structures' own B3LYP-D4 energies, with no thermal terms, above the reactants' complex. None is on the paths above.", "list": [{"between": ["the reactants' complex", "an adduct"], "is_a_saddle": true, "energy_kJ_per_mol": 49.6, "changing_bonds_ang": ["Si–F 2.28", "Si–O 2.09", "F–H 1.11", "O–H 1.25"]}, {"between": ["the products' complex", "an adduct"], "is_a_saddle": true, "energy_kJ_per_mol": 128.0, "changing_bonds_ang": ["Si–Si 3.07", "Si–H 1.97", "O–H 1.14"]}]}, "starts_in_the_search": 7800, "series": ["Si–SiH₃, with F or SiH₃ on the centre, in which what changes is the number of SiH₃ groups on the centre", "Si–SiH₃, with H or F on the centre, in which what changes is the number of F groups on the centre", "Si–SiH₃, with OH or F on the centre, in which what changes is the number of F groups on the centre", "MF₃–M′H₃, in which what changes is the elements M and M′", "SiF₃ bound to a larger piece of Si or SiGe, in which what changes is the group that leaves", "SiF₃ bound to a substituted Si, in which what changes is the group that leaves", "SiF₃ bound to a dopant, in which what changes is the group that leaves", "SiF₃–SiH₃ with each etchant"], "structures_ang": {"the separate cluster": ["F 1.771 1.424 -0.032", "Si 0.214 1.066 0.100", "F -0.516 1.972 -1.004", "F -0.239 1.682 1.509", "Si -0.243 -1.211 -0.113", "H 0.232 -1.633 -1.451", "H 0.488 -1.914 0.967", "H -1.707 -1.386 0.023"], "the reactants' complex": ["F -0.155 -1.500 0.134", "Si 0.557 -1.464 1.570", "F 2.035 -0.892 1.328", "F 0.816 -3.022 1.888", "Si -0.669 -0.450 3.277", "F 0.137 1.262 0.975", "O 2.040 1.502 -0.897", "O -1.250 -0.119 -2.566", "O 1.345 -0.254 -2.487", "O -1.815 1.382 -0.362", "H -1.927 0.074 2.702", "H 0.152 0.623 3.879", "H -0.967 -1.494 4.288", "H -0.758 1.315 0.385", "H 1.672 0.494 -1.776", "H 1.418 1.458 -0.132", "H 2.925 1.336 -0.534", "H -1.565 0.292 -3.390", "H -1.672 -0.995 -2.539", "H 1.605 -1.132 -2.153", "H 0.327 -0.234 -2.533", "H -1.676 0.818 -1.168", "H -2.575 1.001 0.109"], "saddle 1": ["F 0.547 -2.747 -2.218", "Si 1.248 -1.299 -2.298", "F 0.509 -0.402 -3.415", "F 2.570 -1.724 -3.167", "Si 2.122 -0.294 -0.384", "F -0.625 -0.748 -1.152", "O -0.583 2.233 1.368", "O -1.310 -1.871 0.958", "O -0.857 -0.175 2.705", "O -1.422 1.549 -0.953", "H 1.671 -1.054 0.805", "H 1.632 1.103 -0.315", "H 3.605 -0.297 -0.444", "H -1.057 -1.448 0.058", "H -1.078 0.570 -1.084", "H 0.344 2.528 1.341", "H -1.077 2.962 1.779", "H -2.264 -2.065 0.943", "H -1.119 -1.144 1.726", "H -0.724 0.704 2.272", "H -0.024 -0.372 3.164", "H -1.081 1.881 -0.041", "H -1.027 2.109 -1.647"], "intermediate 1": ["F 0.187 -1.338 1.308", "Si 1.528 -0.354 1.927", "F 2.851 0.559 2.444", "F 2.149 -1.716 2.582", "Si -0.068 1.001 2.980", "F 2.012 -0.155 0.349", "O -1.390 1.528 -1.017", "O -0.140 -1.622 -2.705", "O -1.541 -1.052 -0.546", "O 0.883 0.641 -1.925", "H -0.938 1.627 1.947", "H -0.936 0.167 3.853", "H 0.532 2.083 3.802", "H -1.092 -1.398 -1.382", "H -1.356 2.091 -0.224", "H -2.011 1.956 -1.630", "H 0.568 -0.233 -2.337", "H -0.591 -1.660 -3.566", "H 0.445 -2.398 -2.672", "H -1.625 -0.054 -0.681", "H -0.879 -1.178 0.205", "H 1.374 0.389 -1.100", "H 0.039 1.114 -1.613"], "saddle 2": ["F 2.677 2.145 -0.803", "Si 2.031 0.867 -0.130", "F 1.257 1.147 1.223", "F 1.405 -0.182 -1.134", "Si -0.245 2.777 -1.333", "F 3.317 0.074 0.396", "O -0.829 -0.568 2.293", "O 0.235 -2.557 1.068", "O -0.874 -2.123 -1.211", "O -1.610 0.199 -0.132", "H -1.661 3.218 -1.644", "H 0.385 2.923 -2.697", "H 0.270 4.010 -0.633", "H -0.144 -2.448 0.121", "H -0.213 0.048 2.726", "H -1.496 -0.801 2.961", "H -0.283 -2.067 -1.982", "H -0.128 -1.777 1.629", "H 1.208 -2.488 1.027", "H -1.380 -0.637 -0.641", "H -1.571 -2.757 -1.452", "H -0.974 0.988 -0.479", "H -1.378 0.008 0.827"], "the products' complex": ["F -1.506 -3.164 2.035", "Si -1.033 -1.747 1.329", "F 0.168 -2.476 0.528", "F -0.678 -1.043 2.740", "Si 0.312 -2.078 -2.776", "F -2.510 -1.471 0.731", "O 0.977 2.952 0.656", "O -1.477 2.216 0.891", "O 1.981 0.622 0.231", "O -0.519 -0.224 0.437", "H 0.309 -1.979 -4.258", "H 1.189 -1.019 -2.223", "H -1.072 -1.901 -2.275", "H 1.456 2.067 0.453", "H 1.107 3.557 -0.098", "H -0.025 2.745 0.741", "H 2.375 0.445 -0.641", "H -1.872 2.388 1.763", "H -2.103 2.572 0.238", "H 0.456 -0.008 0.367", "H 2.631 0.320 0.888", "H 0.825 -3.412 -2.380", "H -0.991 0.638 0.622"]}, "run_times": ["search by a learned potential (OrbMol-v2) plus a model of solvation, 2 runs (15 to 23 atoms): 392 to 1,337 s each on 16 vCPUs (AMD EPYC, Intel Xeon).", "convergence of saddles, with the descents to their ends, by B3LYP-D4 in C-PCM water, in PySCF, 4 runs (23 atoms): 466 to 747 s each on 8 vCPUs (AMD EPYC).", "relaxation of the lowest candidates by B3LYP-D4 in C-PCM water, in PySCF, 5 runs (23 atoms): 43 to 542 s each on 8 vCPUs (AMD EPYC, Intel Xeon).", "vibrations by B3LYP-D4 in C-PCM water, in PySCF, 6 runs (23 atoms): 529 to 815 s each on 16 vCPUs (AMD EPYC).", "def2-TZVPD single points in PySCF, in four functionals in SMD water, and in ωB97M-V also in C-PCM and a vacuum, 12 runs (2 to 23 atoms): 11 to 740 s each on 4 vCPUs (AMD EPYC, Intel Xeon).", "search by a learned potential (OrbMol-v2) plus a model of solvation, 4 runs (2 to 8 atoms): 11 to 22 s each on 4 vCPUs (AMD EPYC, Intel Xeon).", "relaxation of the lowest candidates by B3LYP-D4 in C-PCM water, in PySCF, 5 runs (2 to 15 atoms): 12 to 165 s each on 4 vCPUs (AMD EPYC, Intel Xeon).", "vibrations by B3LYP-D4 in C-PCM water, in PySCF, 5 runs (2 to 15 atoms): 7 to 311 s each on 4 vCPUs (AMD EPYC, Intel Xeon)."]}